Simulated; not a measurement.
{"formula": "C11H10AuCl4N", "space_group": "P-1", "property": "electric field gradients and quadrupole couplings", "method": {"name": "r²SCAN+rVV10", "program": "dft", "known_error": "These runs use's own PAW data, which differ from the ground state's."}, "notes": ["The gradients are for atoms at rest. Vzz is the tensor's principal value of largest size. A coupling is the size of eQVzz/h, for the isotope's tabulated quadrupole moment Q (Stone, IAEA, INDC(NDS)-0833, 2021). A site's number counts its element's sites in the structure's order.", "Spin–orbit coupling is left out, which can move the gradients at and beside Au. In our tests it moved some heavy elements' by next to nothing, and Bi's in Bi₂Se₃ by over half.", "Our tests had no ²H, and no ¹⁴N in a molecule. Where water or a CH₃, NH₃ or NH₄ group turns, a measured coupling is an average, and can be far smaller."], "caution": "Some of these results are doubtful; see the notes after them.", "values": {"sites": {"N": {"Vzz_1e21_V_per_m2": 1.45, "asymmetry": 0.8, "isotope": "14N", "quadrupole_coupling_size_MHz": 0.717, "highest_NQR_line_MHz": 0.681}, "H1": {"Vzz_1e21_V_per_m2": 2.79, "asymmetry": 0.06, "isotope": "2H", "quadrupole_coupling_size_MHz": 0.193, "highest_NQR_line_MHz": 0.147}, "H2": {"Vzz_1e21_V_per_m2": 2.71, "asymmetry": 0.05, "isotope": "2H", "quadrupole_coupling_size_MHz": 0.187, "highest_NQR_line_MHz": 0.143}, "H3": {"Vzz_1e21_V_per_m2": 2.6, "asymmetry": 0.08, "isotope": "2H", "quadrupole_coupling_size_MHz": 0.18, "highest_NQR_line_MHz": 0.138}, "H4": {"Vzz_1e21_V_per_m2": 2.67, "asymmetry": 0.05, "isotope": "2H", "quadrupole_coupling_size_MHz": 0.185, "highest_NQR_line_MHz": 0.141}, "H5": {"Vzz_1e21_V_per_m2": 2.71, "asymmetry": 0.04, "isotope": "2H", "quadrupole_coupling_size_MHz": 0.187, "highest_NQR_line_MHz": 0.142}, "H6": {"Vzz_1e21_V_per_m2": 3.04, "asymmetry": 0.14, "isotope": "2H", "quadrupole_coupling_size_MHz": 0.21, "highest_NQR_line_MHz": 0.165}, "H7": {"Vzz_1e21_V_per_m2": 2.74, "asymmetry": 0.09, "isotope": "2H", "quadrupole_coupling_size_MHz": 0.189, "highest_NQR_line_MHz": 0.146}, "H8": {"Vzz_1e21_V_per_m2": 2.77, "asymmetry": 0.07, "isotope": "2H", "quadrupole_coupling_size_MHz": 0.191, "highest_NQR_line_MHz": 0.147}, "H9": {"Vzz_1e21_V_per_m2": 2.72, "asymmetry": 0.06, "isotope": "2H", "quadrupole_coupling_size_MHz": 0.188, "highest_NQR_line_MHz": 0.143}, "H10": {"Vzz_1e21_V_per_m2": 2.57, "asymmetry": 0.1, "isotope": "2H", "quadrupole_coupling_size_MHz": 0.178, "highest_NQR_line_MHz": 0.138}, "Au": {"Vzz_1e21_V_per_m2": 2.87, "asymmetry": 0.94, "Vzz_axis": "at 87° to its shortest bond (to Cl)", "isotope": "197Au", "quadrupole_coupling_size_MHz": 38.0, "highest_NQR_line_MHz": 21.6}, "C1": {"Vzz_1e21_V_per_m2": -3.63, "asymmetry": 0.76}, "C2": {"Vzz_1e21_V_per_m2": 3.34, "asymmetry": 0.13}, "C3": {"Vzz_1e21_V_per_m2": 4.34, "asymmetry": 0.09}, "C4": {"Vzz_1e21_V_per_m2": 3.19, "asymmetry": 0.19}, "C5": {"Vzz_1e21_V_per_m2": 3.66, "asymmetry": 0.03}, "C6": {"Vzz_1e21_V_per_m2": -3.52, "asymmetry": 0.81}, "C7": {"Vzz_1e21_V_per_m2": 3.1, "asymmetry": 0.11}, "C8": {"Vzz_1e21_V_per_m2": 3.15, "asymmetry": 0.16}, "C9": {"Vzz_1e21_V_per_m2": 3.43, "asymmetry": 0.06}, "C10": {"Vzz_1e21_V_per_m2": 3.19, "asymmetry": 0.18}, "C11": {"Vzz_1e21_V_per_m2": 2.38, "asymmetry": 0.71}, "Cl1": {"Vzz_1e21_V_per_m2": 28.7, "asymmetry": 0.11, "isotope": "35Cl", "quadrupole_coupling_size_MHz": 56.6, "highest_NQR_line_MHz": 28.4}, "Cl2": {"Vzz_1e21_V_per_m2": 29.0, "asymmetry": 0.09, "isotope": "35Cl", "quadrupole_coupling_size_MHz": 57.3, "highest_NQR_line_MHz": 28.7}, "Cl3": {"Vzz_1e21_V_per_m2": 28.1, "asymmetry": 0.1, "isotope": "35Cl", "quadrupole_coupling_size_MHz": 55.5, "highest_NQR_line_MHz": 27.8}, "Cl4": {"Vzz_1e21_V_per_m2": 29.5, "asymmetry": 0.07, "isotope": "35Cl", "quadrupole_coupling_size_MHz": 58.2, "highest_NQR_line_MHz": 29.1}}}, "structure": {"cell": {"a": 7.745, "b": 8.363, "c": 10.688, "alpha": 91.29, "beta": 107.41, "gamma": 98.28}, "sites": [["N", "2i", 0.151, 0.2852, 0.1403], ["H", "2i", 0.0544, 0.3532, 0.5642], ["H", "2i", 0.0677, 0.1235, 0.4186], ["H", "2i", 0.1289, 0.7423, 0.9515], ["H", "2i", 0.1466, 0.4674, 0.8567], ["H", "2i", 0.1375, 0.6972, 0.2852], ["H", "2i", 0.157, 0.1752, 0.0997], ["H", "2i", 0.3382, 0.5155, 0.7066], ["H", "2i", 0.3479, 0.7672, 0.456], ["H", "2i", 0.3698, 0.0669, 0.409], ["H", "2i", 0.4271, 0.3086, 0.2341], ["Au", "2i", 0.3801, 0.0708, 0.8369], ["C", "2i", 0.0115, 0.6631, 0.8871], ["C", "2i", 0.0176, 0.5133, 0.8335], ["C", "2i", 0.1429, 0.5777, 0.247], ["C", "2i", 0.186, 0.326, 0.561], ["C", "2i", 0.193, 0.1969, 0.4792], ["C", "2i", 0.3083, 0.3684, 0.2192], ["C", "2i", 0.3109, 0.5199, 0.2766], ["C", "2i", 0.3465, 0.4189, 0.6404], ["C", "2i", 0.3622, 0.1645, 0.4746], ["C", "2i", 0.4774, 0.7415, 0.4478], ["C", "2i", 0.4823, 0.6143, 0.3623], ["Cl", "2i", 0.0837, 0.0859, 0.8314], ["Cl", "2i", 0.2816, 0.8369, 0.7012], ["Cl", "2i", 0.3225, 0.943, 0.1549], ["Cl", "2i", 0.4804, 0.3077, 0.9687]], "relaxed_in": "r²SCAN+rVV10", "starting_structure": "a measured one from the Crystallography Open Database"}, "ground_state": {"method": "r²SCAN+rVV10", "program": "dft", "energy_above_hull_meV_per_atom": 164, "magnetic_order": "none"}, "notes_on_the_results": {"notes": ["By Löwdin's projections in the DFT code, Au's d orbitals hold 9.23 electrons, and dxy + dx²−y² − (dxz + dyz)/2 − dz² is −0.60, with z along the axis of Vzz. These counts move charge from anions to cations, so they compare only between sites with like neighbours, and to about 0.03 electron. A positive imbalance makes Vzz more positive, but uneven p orbitals, which aren't counted, often outweigh it.", "The gradient at Au is less sure than the known error says. Those of linear gold(I) were 11 to 38% too small, and those of square-planar gold(III) up to 1.9 mm/s off, most of all where the measured one is near zero.", "Where the asymmetry is near 1, Vzz's sign and axis say little.", "The remaining notes are on the crystal's structure and ground state.", "Its volume ends 6% smaller than in the measured structure from which it began. The calculation leaves out thermal and zero-point expansion.", "In our tests on crystals of molecules, so narrow a gap in r²SCAN+rVV10 was typically 25 to 40% narrower than HSE06's."]}, "run_times": {"this_property": ["r²SCAN+rVV10 single point with electric field gradients (54 atoms, 72 k-points): 42 s on 4 vCPUs (Intel Xeon).", "r²SCAN+rVV10 single point (54 atoms, 72 k-points): 36 s on 16 vCPUs (AMD EPYC).", "Together these used 12 vCPU-minutes."]}}